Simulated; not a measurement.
{"formula": "Mn5Pt6Al", "space_group": "Cmmm", "property": "electric field gradients and quadrupole couplings", "method": {"name": "r²SCAN", "program": "dft", "known_error": "These runs use the DFT code's usual PAW data, as the ground state did."}, "notes": ["The gradients are for atoms at rest. Vzz is the tensor's principal value of largest size. A coupling is the size of eQVzz/h, for the isotope's tabulated quadrupole moment Q (Stone, IAEA, INDC(NDS)-0833, 2021). A site's number counts its element's sites in the structure's order.", "Spin–orbit coupling is left out, which can move the gradients at and beside Pt. In our tests it moved some heavy elements' by next to nothing, and Bi's in Bi₂Se₃ by over half.", "The gradients are those of the magnetic state, whose order, uneven filling of the orbitals or slight distortion can give a site a gradient or an asymmetry that the structure's symmetry forbids. Where it makes a site's atoms differ, the largest is given. An NQR line leaves out the hyperfine field of that order, which would split it.", "The remaining notes are on the crystal's structure and ground state.", "r²SCAN can give a metal moments that are too large, or that the real one lacks, and can choose the wrong order.", "r²SCAN's large moments on Mn made several metals' volumes over 5% too large in our tests."], "caution": "Some of these results are doubtful; see the notes after them.", "structure": {"cell": {"a": 4.058, "b": 12.179, "c": 7.145}, "sites": [["Mn", "2a", 0, 0, 0], ["Mn", "4i", 0, 0.3337, 0], ["Mn", "4j", 0, 0.3309, 0.5], ["Pt", "4l", 0, 0.5, 0.2597], ["Pt", "8n", 0, 0.1652, 0.2535], ["Al", "2d", 0, 0, 0.5]], "relaxed_in": "r²SCAN", "starting_structure": "a calculated one from the Alexandria database"}, "values": {"sites": {"Mn1": {"Vzz_1e21_V_per_m2": 1.85, "asymmetry": 0.71, "isotope": "55Mn", "quadrupole_coupling_size_MHz": 14.8, "highest_NQR_line_MHz": 4.1}, "Mn2": {"Vzz_1e21_V_per_m2": -2.05, "asymmetry": 0.83, "isotope": "55Mn", "quadrupole_coupling_size_MHz": 16.4, "highest_NQR_line_MHz": 4.45}, "Mn3": {"Vzz_1e21_V_per_m2": -1.87, "asymmetry": 0.56, "isotope": "55Mn", "quadrupole_coupling_size_MHz": 15.0, "highest_NQR_line_MHz": 4.25}, "Pt1": {"Vzz_1e21_V_per_m2": 14.4, "asymmetry": 0.58, "Vzz_axis": "along c"}, "Pt2": {"Vzz_1e21_V_per_m2": 12.2, "asymmetry": 0.56, "Vzz_axis": "at 43° to its shortest bond (to Al)"}, "Al": {"Vzz_1e21_V_per_m2": 0.42, "asymmetry": 0.53, "isotope": "27Al", "quadrupole_coupling_size_MHz": 1.47, "highest_NQR_line_MHz": 0.422}}}, "ground_state": {"method": "r²SCAN", "program": "dft", "energy_above_hull_meV_per_atom": 20, "magnetic_order": "antiferromagnetic"}, "notes_on_the_results": {"notes": ["By Löwdin's projections in the DFT code, Pt1's d orbitals hold 9.10 electrons, and dxy + dx²−y² − (dxz + dyz)/2 − dz² is −0.04, with z along the axis of Vzz; Pt2's d orbitals hold 9.11 electrons, and dxy + dx²−y² − (dxz + dyz)/2 − dz² is −0.04, with z along the axis of Vzz. These counts move charge from anions to cations, so they compare only between sites with like neighbours, and to about 0.03 electron. A positive imbalance makes Vzz more positive, but uneven p orbitals, which aren't counted, often outweigh it.", "The gradient at Pt1 and Pt2 is what is left of large parts that cancel.", "At Mn1, Mn2, Mn3 and Al, a coarser mesh of k-points may change the gradient by up to a quarter, or by 0.04 × 10²¹ V/m² where it is small.", "We haven't compared a gradient at Pt1 and Pt2 with measurement, so the known error doesn't cover it.", "Where the asymmetry is near 1, Vzz's sign and axis say little.", "The remaining notes are on the crystal's structure and ground state.", "In its magnetic order, a distortion strains the crystal by up to 0.5% and shifts atoms by up to 0.02 Å, which is averaged out in the structure that is given."]}, "run_times": {"this_property": ["r²SCAN single point with electric field gradients (24 atoms, 540 k-points, spin-polarised): 3.7 min on 16 vCPUs (Intel Xeon).", "r²SCAN single point with electric field gradients on a coarser k-mesh as a check (24 atoms, 240 k-points, spin-polarised): 5.8 min on 16 vCPUs (Intel Xeon).", "r²SCAN single point (24 atoms, 288 k-points, spin-polarised): 54 s on 16 vCPUs (AMD EPYC).", "Together these used 2.8 vCPU-hours."]}}